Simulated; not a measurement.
{"material": "amorphous SiO₂/largely crystalline HfO₂ with an oxide layer of 50% Ac and 50% Zr", "family": "dipole layers between amorphous silica and largely crystalline hafnia", "design": {"dopant": "Zr", "codopant": "Ac", "share": 50}, "added_cations_1e14_per_cm2": {"Ac": 3.63, "Zr": 3.63}, "method": "Learned potentials made this structure. NEP89 quenched the two films, and PET-MAD relaxed them, and then, with every mass set to 25 u, melted the middle of the stack at 5000 K, held it at 3200 K for 4.5 ps, cooled it to 1400 K in 9 ps and then to 100 K, and relaxed it. r²SCAN at 500 eV (PAW, Γ point, dipole correction) then relaxed it for up to 12 steps, towards 0.12 eV/Å. Atoms tagged 0 stayed where the potentials put them, and those tagged 2 moved as one body. The undoped stacks' and crystalline oxides' values were calculated beforehand in the DFT code, with the same PAW files. A threshold shift is the vacuum step of a blank, which is the same stack with a layer of HfO₂, less this stack's.", "check_against_measurements": "This method missed its check: for six elements, differences between mean shifts were 0.32 V off, where 0.25 was allowed and predicting no change gives 0.44. That supports a large change's direction, and not its size. The other quantities are unchecked. No measured shift was compared for Ac. No measured shift was compared for Zr.", "limits": "There is no silicon channel, gate metal or fixed charge, and the layer was put at the interface by hand. The potentials have no explicit long-range electrostatics. PET-MAD's energies favour large dipoles more than r²SCAN's do, so it probably exaggerates differences between layers. The slab's free faces can set its gap. The melt's height is fixed by an assumed volume for each oxide, which the added thickness mostly repeats.", "note": "This is one small glass. Its step scatters from glass to glass by 0.6 to 1.2 V, depending on the layer, so only the mean of many is a prediction. A state's shares are as the DFT code divides it among the atoms, and another division would give other shares.", "zero_of_the_shifts": "The blank only adds HfO₂ to HfO₂, which should shift nothing, yet its vacuum step lies 0.26 ± 0.05 V from that of the stack with no layer, for an unknown cause. So the zero of these shifts is unsure by about that much, and those from the blank were mostly more negative than the measured ones.", "threshold_shift_of_all_cells_V": {"mean": -0.488, "standard_error": 0.071, "cells": 126, "mean_from_the_stack_with_no_layer": -0.225}, "r2SCAN": {"vacuum_step_hafnia_less_silica_eV": -0.37, "slab_gap_eV": 4.369, "highest_filled_state_shares": {"Si": 0.0, "O": 0.95, "Hf": 0.05, "Zr": 0.0, "Ac": 0.0}, "lowest_empty_state_shares": {"Si": 0.25, "O": 0.61, "Hf": 0.02, "Zr": 0.01, "Ac": 0.11}, "threshold_shift_V": -1.712, "largest_force_left_eV_per_angstrom": 0.113, "dopants": {"Ac": {"effective_coordination_number": 5.6, "oxygen_bond_angstrom": 2.508, "share_of_its_oxygens_on_Si": 0.6, "share_of_its_oxygens_on_Hf": 0.5}, "Zr": {"effective_coordination_number": 5.31, "oxygen_bond_angstrom": 2.074, "share_of_its_oxygens_on_Si": 0.38, "share_of_its_oxygens_on_Hf": 0.57}}, "Si_O_Si_bridges": 41, "oxygens_on_one_Si": 14, "O_O_bonds": 0}, "structure_from_the_learned_potentials": {"cell_angstrom": [10.5, 10.5, 29.0], "elements": "Si Si Si O O Si O Si O O O O O Si O Si O Si O O O Si O O Si O O O O O Si Si Si O Si Si O Si O O O O Si O Si O O O O O Si Si O O O Si Si O O O Si O O Si O O O O O O O O Hf O O O Hf O O O O O O O O O O O Hf Hf O O O O Hf O Hf Hf Hf Hf Hf O O O O Hf O Hf O Hf Hf O O O O Hf O O Hf O Hf Hf Hf O O Hf Hf O Hf Hf O O O O Hf O O O O O O O O O Zr O O O O Zr O O O O Zr Ac Ac O O O Zr Ac O O O Ac", "tags": "1000001001111010101000100000111111001100000110100011111111101111011010001222122122122221111112211121212112121222112111222112211122122121112212211111111111111111111111", "positions_angstrom": [[3.874, 7.908, 11.274], [4.351, 6.326, 8.645], [2.448, 8.462, 7.796], [2.838, 4.144, 5.956], [7.627, 9.33, 5.098], [5.653, 1.527, 7.546], [5.088, 0.793, 8.874], [7.677, 0.293, 5.793], [6.146, 0.677, 6.226], [8.736, 5.125, 12.108], [3.576, 7.773, 16.551], [3.954, 6.636, 10.213], [5.321, 3.076, 18.071], [7.079, 5.138, 5.898], [9.74, 6.115, 14.255], [1.261, 4.443, 6.206], [0.892, 5.99, 9.888], [0.442, 7.311, 6.147], [4.271, 9.323, 10.512], [1.574, 8.473, 6.413], [0.241, 3.421, 5.405], [9.214, 2.897, 5.721], [7.085, 7.888, 13.935], [8.537, 1.519, 5.062], [8.112, 7.9, 5.728], [5.745, 7.101, 8.487], [7.882, 7.853, 7.349], [10.353, 6.924, 7.598], [9.55, 4.259, 9.672], [2.712, 0.986, 10.121], [0.22, 7.331, 9.137], [8.021, 1.766, 10.949], [3.552, 6.348, 15.755], [9.593, 7.88, 10.11], [7.291, 6.694, 8.338], [4.309, 4.074, 6.635], [5.057, 1.179, 13.35], [10.248, 1.606, 13.192], [3.362, 9.729, 8.144], [4.557, 2.524, 6.947], [8.149, 4.062, 5.337], [8.451, 0.153, 7.211], [8.473, 1.536, 8.079], [8.873, 1.926, 12.349], [3.825, 0.001, 9.479], [7.405, 5.312, 7.49], [1.433, 8.403, 9.067], [3.285, 7.091, 7.71], [7.002, 2.208, 8.149], [9.685, 7.836, 5.294], [5.789, 0.345, 14.565], [8.297, 4.691, 10.614], [7.645, 6.093, 9.864], [2.562, 7.958, 12.146], [7.417, 3.308, 10.719], [2.051, 2.112, 11.104], [3.686, 2.056, 13.547], [8.964, 1.383, 9.623], [3.212, 2.653, 12.105], [4.376, 4.826, 8.069], [5.488, 7.904, 13.92], [4.955, 9.364, 14.551], [5.198, 7.822, 12.275], [0.622, 4.435, 9.386], [0.984, 4.418, 7.826], [1.502, 3.383, 10.235], [2.487, 1.21, 14.193], [9.368, 2.627, 7.319], [10.39, 3.009, 14.08], [7.318, 6.586, 5.164], [1.026, 5.926, 5.568], [5.529, 4.662, 5.709], [1.212, 10.083, 19.843], [3.846, 6.492, 22.115], [6.333, 1.245, 23.875], [3.846, 9.991, 22.117], [6.578, 2.957, 19.754], [6.376, 6.492, 21.918], [1.129, 6.488, 21.939], [5.19, 1.283, 20.187], [6.332, 4.743, 23.872], [3.534, 1.238, 23.935], [2.434, 1.282, 19.99], [8.773, 8.239, 23.938], [1.088, 4.738, 23.895], [6.333, 8.248, 23.868], [9.103, 2.985, 22.123], [8.007, 2.846, 18.107], [6.586, 10.053, 19.777], [4.308, 8.209, 18.46], [7.791, 8.346, 19.894], [7.743, 4.621, 19.876], [2.415, 4.756, 20.164], [6.375, 9.998, 21.914], [2.385, 6.489, 23.518], [5.255, 8.335, 20.273], [1.102, 6.381, 19.563], [9.276, 4.482, 18.355], [10.22, 1.236, 22.418], [9.147, 1.254, 18.708], [7.626, 9.99, 23.503], [3.001, 6.778, 19.038], [1.13, 9.99, 21.937], [7.979, 10.181, 18.163], [2.006, 5.962, 15.361], [2.385, 2.987, 23.518], [4.598, 6.681, 14.528], [10.218, 4.736, 22.421], [0.166, 8.247, 20.214], [7.626, 6.489, 23.505], [2.385, 9.989, 23.519], [9.102, 9.987, 22.121], [8.716, 6.448, 18.521], [8.932, 8.054, 16.323], [6.378, 2.988, 21.915], [1.379, 3.054, 19.83], [0.096, 2.725, 18.188], [5.566, 6.489, 18.391], [7.626, 2.986, 23.504], [3.533, 8.239, 23.934], [4.964, 4.741, 22.399], [3.945, 4.899, 18.805], [6.931, 6.49, 19.843], [1.13, 2.983, 21.936], [3.848, 2.99, 22.119], [0.107, 6.59, 16.144], [3.804, 1.119, 18.517], [2.838, 9.593, 18.817], [4.963, 8.243, 22.397], [4.966, 1.241, 22.398], [10.433, 1.256, 20.321], [1.089, 8.24, 23.895], [8.772, 4.736, 23.936], [0.618, 7.686, 17.791], [10.219, 8.239, 22.42], [5.233, 4.629, 20.282], [7.733, 1.274, 20.155], [0.469, 8.269, 14.798], [1.09, 1.24, 23.895], [8.776, 1.235, 23.937], [10.386, 4.67, 20.189], [9.103, 6.488, 22.126], [3.532, 4.74, 23.933], [5.507, 1.291, 15.864], [5.491, 3.305, 15.991], [9.242, 8.762, 12.659], [4.095, 5.036, 16.606], [5.245, 10.05, 18.206], [7.022, 3.953, 14.98], [9.233, 8.488, 18.317], [0.777, 5.242, 17.847], [2.626, 1.05, 16.903], [2.861, 3.163, 18.331], [9.492, 4.693, 16.234], [8.876, 9.159, 14.57], [2.207, 9.733, 15.452], [7.467, 8.741, 11.217], [3.944, 3.266, 14.634], [0.856, 1.472, 11.988], [7.073, 0.495, 11.111], [8.84, 4.389, 14.225], [1.622, 3.181, 16.134], [10.188, 0.383, 14.255], [7.349, 0.031, 14.441], [0.017, 10.248, 18.224], [0.375, 7.078, 12.402]]}, "structure_after_r2SCAN": {"cell_angstrom": [10.5, 10.5, 29.0], "elements": "Si Si Si O O Si O Si O O O O O Si O Si O Si O O O Si O O Si O O O O O Si Si Si O Si Si O Si O O O O Si O Si O O O O O Si Si O O O Si Si O O O Si O O Si O O O O O O O O Hf O O O Hf O O O O O O O O O O O Hf Hf O O O O Hf O Hf Hf Hf Hf Hf O O O O Hf O Hf O Hf Hf O O O O Hf O O Hf O Hf Hf Hf O O Hf Hf O Hf Hf O O O O Hf O O O O O O O O O Zr O O O O Zr O O O O Zr Ac Ac O O O Zr Ac O O O Ac", "tags": "1000001001111010101000100000111111001100000110100011111111101111011010001222122122122221111112211121212112121222112111222112211122122121112212211111111111111111111111", "positions_angstrom": [[4.03, 7.936, 11.259], [4.351, 6.326, 8.645], [2.448, 8.462, 7.796], [2.838, 4.144, 5.956], [7.627, 9.33, 5.098], [5.653, 1.527, 7.546], [5.116, 0.779, 8.853], [7.677, 0.293, 5.793], [6.146, 0.677, 6.226], [8.826, 5.209, 12.047], [3.751, 7.939, 16.353], [3.974, 6.643, 10.216], [5.544, 3.303, 17.872], [7.079, 5.138, 5.898], [9.867, 6.332, 14.118], [1.261, 4.443, 6.206], [0.946, 6.003, 9.868], [0.442, 7.311, 6.147], [4.383, 9.322, 10.45], [1.574, 8.473, 6.413], [0.241, 3.421, 5.405], [9.214, 2.897, 5.721], [7.296, 8.069, 13.801], [8.537, 1.519, 5.062], [8.112, 7.9, 5.728], [5.745, 7.101, 8.487], [7.882, 7.853, 7.349], [10.353, 6.924, 7.598], [9.579, 4.289, 9.644], [2.758, 0.975, 10.095], [0.239, 7.322, 9.124], [8.054, 1.862, 10.936], [3.721, 6.521, 15.553], [9.61, 7.868, 10.073], [7.291, 6.694, 8.338], [4.309, 4.074, 6.635], [5.17, 1.316, 13.192], [10.357, 1.768, 13.12], [3.362, 9.729, 8.144], [4.557, 2.524, 6.947], [8.149, 4.062, 5.337], [8.451, 0.153, 7.211], [8.473, 1.536, 8.079], [8.98, 2.037, 12.276], [3.864, -0.008, 9.465], [7.405, 5.312, 7.49], [1.438, 8.407, 9.062], [3.285, 7.091, 7.71], [7.002, 2.208, 8.149], [9.685, 7.836, 5.294], [5.946, 0.509, 14.396], [8.341, 4.752, 10.587], [7.667, 6.12, 9.842], [2.792, 8.083, 12.22], [7.442, 3.391, 10.69], [2.144, 2.154, 11.038], [3.834, 2.233, 13.391], [8.984, 1.409, 9.609], [3.347, 2.775, 11.929], [4.376, 4.826, 8.069], [5.702, 8.043, 13.799], [5.136, 9.509, 14.382], [5.411, 7.852, 12.16], [0.649, 4.456, 9.381], [0.984, 4.418, 7.826], [1.556, 3.387, 10.155], [2.611, 1.465, 14.077], [9.368, 2.627, 7.319], [10.542, 3.208, 13.919], [7.318, 6.586, 5.164], [1.026, 5.926, 5.568], [5.529, 4.662, 5.709], [1.44, 10.291, 19.603], [4.08, 6.7, 21.882], [6.567, 1.454, 23.641], [4.08, 10.2, 21.883], [6.81, 3.166, 19.529], [6.61, 6.7, 21.684], [1.362, 6.696, 21.705], [5.423, 1.49, 19.964], [6.566, 4.952, 23.638], [3.768, 1.446, 23.701], [2.652, 1.474, 19.776], [9.007, 8.448, 23.704], [1.322, 4.947, 23.661], [6.567, 8.457, 23.634], [9.336, 3.193, 21.889], [8.226, 3.055, 17.893], [6.812, 10.257, 19.541], [4.534, 8.405, 18.227], [8.014, 8.554, 19.688], [7.973, 4.824, 19.674], [2.643, 4.968, 19.963], [6.609, 10.207, 21.68], [2.619, 6.697, 23.284], [5.485, 8.527, 20.038], [1.338, 6.594, 19.351], [9.498, 4.684, 18.158], [10.454, 1.445, 22.184], [9.369, 1.458, 18.474], [7.86, 10.198, 23.269], [3.231, 6.994, 18.846], [1.364, 10.198, 21.703], [8.199, 10.381, 17.937], [2.186, 6.164, 15.109], [2.618, 3.196, 23.284], [4.862, 6.793, 14.408], [10.451, 4.945, 22.187], [0.388, 8.463, 19.998], [7.86, 6.698, 23.271], [2.619, 10.197, 23.285], [9.336, 10.196, 21.887], [8.937, 6.649, 18.329], [9.12, 8.228, 16.171], [6.611, 3.196, 21.681], [1.611, 3.256, 19.607], [0.319, 2.936, 17.98], [5.796, 6.69, 18.146], [7.859, 3.194, 23.27], [3.767, 8.447, 23.7], [5.198, 4.95, 22.165], [4.158, 5.104, 18.605], [7.151, 6.694, 19.609], [1.364, 3.192, 21.702], [4.082, 3.199, 21.885], [0.293, 6.791, 15.969], [4.023, 1.318, 18.304], [3.067, 9.789, 18.594], [5.197, 8.451, 22.163], [5.199, 1.45, 22.164], [10.651, 1.456, 20.089], [1.323, 8.449, 23.661], [9.006, 4.944, 23.702], [0.841, 7.902, 17.589], [10.452, 8.448, 22.186], [5.474, 4.852, 20.058], [7.963, 1.474, 19.926], [0.627, 8.463, 14.636], [1.323, 1.449, 23.661], [9.009, 1.444, 23.703], [10.623, 4.878, 19.974], [9.337, 6.697, 21.892], [3.766, 4.949, 23.699], [5.675, 1.482, 15.681], [5.648, 3.497, 15.799], [9.445, 9.04, 12.531], [4.218, 5.208, 16.423], [5.473, 10.242, 17.976], [7.19, 4.149, 14.841], [9.454, 8.692, 18.123], [1.015, 5.454, 17.642], [2.838, 1.272, 16.731], [3.092, 3.364, 18.15], [9.698, 4.886, 16.076], [9.05, 9.361, 14.434], [2.375, 9.916, 15.322], [7.588, 8.882, 11.166], [4.152, 3.483, 14.403], [0.96, 1.536, 11.936], [7.07, 0.637, 11.106], [8.996, 4.586, 14.106], [1.831, 3.398, 15.933], [10.307, 0.602, 14.243], [7.503, 0.213, 14.258], [0.244, 10.454, 17.992], [0.562, 7.295, 12.333]]}, "run_times": ["melt and quench of 2 cells with the learned potential PET-MAD, 64 runs (166 atoms): 3,029 to 5,940 s each on 4 vCPUs (AMD EPYC, Intel Xeon).", "r²SCAN relaxation, 128 runs (166 atoms): 300 to 3,095 s each on 16 vCPUs (AMD EPYC, Intel Xeon).", "HSE06 single point, 4 runs (166 atoms): 790 to 1,558 s each on 16 vCPUs (AMD EPYC, Intel Xeon)."]}